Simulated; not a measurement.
{"formula": "MoSe2", "space_group": "P6_3/mmc", "property": "phonon-limited carrier mobility", "of": {"carriers": "electrons"}, "method": {"name": "Iterated Boltzmann equation with all phonons and electron–phonon matrix elements in PBEsol at the structure given, dipoles and quadrupoles included, on bands that our own script fitted to HSE06's, with spin–orbit coupling in the bands but not in the permittivities", "program": "ABINIT 10.8.3, and our DFT code for HSE06's bands", "known_error": "It leaves out defects, dopants and two-phonon scattering, and in our tests on ten mobilities it gave 0.7 to 3.2 times the measured value, and typically 1.7 times. None of those ten was across layers, where GaSe's electrons got 5 to 6.5 times their measured mobility."}, "notes": ["The conductivity mass is the harmonic mean over three axes.", "Values without an axis are means over directions.", "The phonon that bends the layers is hard to interpolate, and our own script may have corrected it, which moved that phonon by 15 to 27% in two tests.", "The acoustic phonons' share is that of the resistivity's mean over directions, on the coarser mesh of wavevectors."], "caution": "Some of these results are doubtful; see the notes after them.", "values": {"drift_mobility_300K_cm2_per_V_s": 160, "drift_mobility_by_axis_300K_cm2_per_V_s": {"a": 150, "c": 170}, "weighted_mobility_300K_cm2_per_V_s": 450, "diffusion_coefficient_300K_cm2_per_s": 4.1, "momentum_relaxation_time_300K_fs": 54, "acoustic_branches_share_of_resistance_to_nearest_5_percent": 15, "conductivity_mass_300K_in_electron_masses": 0.59, "conductivity_mass_by_axis_300K_in_electron_masses": {"a": 0.62, "c": 0.54}, "density_of_states_mass_of_all_valleys_300K_in_electron_masses": 2.0, "effective_density_of_states_300K_1e19_per_cm3": 7.1, "modelled_seebeck_coefficient_at_1e18_per_cm3_300K_microvolt_per_K": -510, "modelled_highest_power_factor_300K_microwatt_per_cm_K2": 34, "electronic_permittivity": 11.9, "static_permittivity": 12.2, "highest_phonon_energy_meV": 43}, "structure": {"cell": {"a": 3.305, "c": 13.092}, "sites": [["Mo", "2c", "1/3", "2/3", 0.25], ["Se", "4f", "1/3", "2/3", 0.6234]], "relaxed_in": "r²SCAN+rVV10", "starting_structure": "a calculated one from the Materials Project"}, "ground_state": {"method": "r²SCAN+rVV10", "program": "our DFT code", "energy_above_hull_meV_per_atom": 0, "magnetic_order": "none"}, "notes_on_the_results": {"notes": ["The electrons lie in six valleys near k = (0.18, 0.18, 0) in the cell's reciprocal vectors. The band's next minimum is 0.12 eV further from the gap, in two valleys at K. The valleys' places and number are PBEsol's.", "The permittivities are PBEsol's, with its gap widened by 0.54 eV, as much as HSE06 widens it between PBEsol's edges. 1/ε∞ − 1/ε₀, together with the polar phonons' energy, sets how strongly those of long wavelength scatter. At shorter wavelengths the scattering keeps more of PBEsol's own screening.", "The Seebeck coefficient and the power factor are from a model with these carriers alone, in which the conductivity is a power of the energy, fitted to the Boltzmann equation's solution. The power factor is the highest within the doping that the model covers, at about 5 × 10¹⁹ per cm³. The model leaves out scattering by dopants, screening by their carriers, and phonon drag. In our tests on 19 samples of seven crystals, within the doping that it covers, it gave 0.3 to 1.4 times the measured Seebeck coefficients, and typically 0.8 times. It gave 1.2 to 6 times four measured power factors.", "With PBEsol's own bands (conductivity mass 0.63 mₑ) and electronic permittivity (13.5), the mobility would be about the same. With a third as many wavevectors for the carriers, the mobility is 12% higher, so a finer mesh would probably lower it further. That is for the mean. The coarser mesh gives 180 in the basal plane and 170 along c.", "The remaining notes are on the crystal's structure and ground state.", "At its size, the gap in r²SCAN+rVV10 is typically 20 to 40% too narrow, by our tests, and can be under half the real one."]}, "run_times": {"this_property": ["ABINIT, PBEsol search for band valleys with its ground state (6 atoms, bands with spin–orbit coupling): 8.9 min on 32 vCPUs (AMD EPYC).", "ABINIT, PBEsol DFPT electron–phonon coupling with its ground state and iterative Boltzmann mobilities (6 atoms, 50-point q-mesh, k-meshes up to 46×46×12 near the band edge, bands with spin–orbit coupling): 97 min on 60 vCPUs (AMD EPYC)."]}}